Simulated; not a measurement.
{"formula": "Fe5RhPt4", "space_group": "Pmmm", "property": "Bader charges", "method": {"name": "r²SCAN, with Bader's analysis of the density", "program": "our DFT code", "known_error": "In our tests on over 100 crystals, our DFT code's and VASP's mean charges of an element differed by 0.01 e in the median, and by about 0.3 e at most, in perchlorates, where our DFT code's match a calculation with all the electrons."}, "notes": ["Sites are numbered by element in the order of the structure's list, and are given only where an element's atoms differ by 0.05 e or more.", "A Bader charge is not an oxidation state: in a salt it's usually smaller, and in an alloy it also counts how the atoms share the space.", "Our own script averages the atoms' charges, and gives any maximum of the density on a bond between two like atoms of a non-metal or metalloid to those atoms.", "Electrons between the atoms, as in an electride, count as an atom's unless the density has a maximum there.", "The values leave out spin–orbit coupling.", "The remaining notes are on the crystal's structure and ground state.", "r²SCAN puts the magnetic metals Cr, Fe and Co too low in energy beside many of their compounds, so one that has been made can seem unstable, most of all where that element is among its competing phases.", "r²SCAN can give a metal moments that are too large, or that the real one lacks, and can choose the wrong order."], "caution": "The crystal's structure or ground state is in some doubt; see the notes after the results.", "structure": {"cell": {"a": 2.779, "b": 3.562, "c": 13.913}, "sites": [["Fe", "1a", 0, 0, 0], ["Fe", "2q", 0, 0, 0.202], ["Fe", "2q", 0, 0, 0.4043], ["Rh", "1h", 0.5, 0.5, 0.5], ["Pt", "2t", 0.5, 0.5, 0.1005], ["Pt", "2t", 0.5, 0.5, 0.3017]], "relaxed_in": "r²SCAN", "starting_structure": "a calculated one from the Alexandria database"}, "values": {"mean_charges_e": {"Fe": 0.79, "Rh": -0.57, "Pt": -0.85}, "charges_of_unlike_sites_e": {"Fe1": 0.83, "Fe2": 0.83, "Fe3": 0.73}, "mean_basin_volumes_Å3": {"Fe": 10.0, "Rh": 15.9, "Pt": 18.0}}, "ground_state": {"method": "r²SCAN", "program": "our DFT code", "energy_above_hull_meV_per_atom": 24, "magnetic_order": "antiferromagnetic", "kind_of_order_is_decided_in_this_method": false}, "notes_on_the_results": {"notes": ["The remaining notes are on the crystal's structure and ground state.", "The magnetic order is undecided, since the lowest states are too close to rank with confidence.", "Against the structure on which the magnetic orders were first compared, the lowest one's relaxation strains the crystal by up to 2.4%."]}, "run_times": {"this_property": ["Our DFT code, r²SCAN single point with Bader charges (20 atoms, 320 k-points, spin-polarised): 62 s on 16 vCPUs (AMD EPYC)."]}}